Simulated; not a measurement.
{"material": "amorphous Ge₃₁Te₆₉", "family": "selector and phase-change alloys", "design": {"base": "Te", "second": "Ge", "second_percent": 31, "third": null, "third_percent": 0, "fourth": null, "fourth_percent": 0}, "nominal_atomic_percent": {"Ge": 31.0, "Te": 69.0}, "method": "One cell of this glass, which learned potentials quenched from the melt and DFT then relaxed. One cell's values scatter about the glass's. The melts were cooled under a load, which was chosen to bring six trial glasses near their measured densities. So fast a quench leaves more disorder than a real glass has, and the composition may really crystallise or unmix. VASP then calculated the cells in r²SCAN+rVV10 at one k-point, without spin. A cell counts as relaxed if no force is over 0.15 eV/Å. A learned potential proposes how the ions follow a strain or a field, and directions in which it slides are pinned. That can leave one cell's modulus a fifth too high. The moduli are Voigt's averages, an upper bound. Neighbours are counted within 0.4 Å of the sum of their covalent radii but not across four-membered rings, and their means are over the atoms. The mean bond length averages each kind of bond's median. The formation energy is from the elements' crystals and molecules, whose runs had their own cutoff and k-meshes, with no correction. The electrons' responses are plain r²SCAN's. The spectrum is of independent electrons on a finer mesh, with the empty bands raised by HSE06's shift. Tauc's line is fitted where α is 100,000 to 400,000 per cm. The index is at 1550 nm, from that spectrum alone. The index leaves out the defects' absorption, below the Tauc gap or under 0.25 eV in r²SCAN. A nearly gapless cell's index can be a fifth from the others'.", "check_against_measurements": {"summary": "Against measurements on chalcogenide films and glasses, this method's mean error, and its root-mean-square error in a change, were: density 3% low and 4% (32 cases, and 1 with no value); Young's modulus 14% low and 20% (32 cases); index 7% high and 11% (18 cases); dielectric constant κ 4% high and 24% (8 cases, and 2 with no value); Tauc gap 22% low and 29% (27 cases). Over amorphous materials of all sorts, they were 1% high and 2% for 50 bond lengths, and 1% high and 13% for 53 coordination numbers. Between like materials the Tauc gap did no better than predicting no change. There were too few cases to judge dielectric constant κ. No formation energy or thermal conductivity was compared.", "properties": {"density": {"bar": "met", "least_change_taken_as_resolved": "10%"}, "Young's modulus": {"bar": "missed, with an error in a change of 20%, against a bar of 13% and 44% for predicting no change", "least_change_taken_as_resolved": "22%"}, "refractive index": {"bar": "missed, with an error in a change of 11%, against a bar of 3.5% and 22% for predicting no change", "least_change_taken_as_resolved": "13%"}, "mean bond length": {"bar": "missed, with an error in a change of 2.7% among films, against a bar of 2% and 22% for predicting no change", "least_change_taken_as_resolved": "4%"}, "mean coordination number": {"bar": "missed, with an error in a change of 13% (15% among films), against a bar of 10% and 69% for predicting no change", "least_change_taken_as_resolved": "17%"}}, "failed": {"Tauc gap, between like materials": "an error in a change of 29%, against a bar of 9% and 24% for predicting no change"}}, "atoms_in_the_cell": {"Ge": 31, "Te": 69}, "density_g_per_cm3": 5.328, "youngs_modulus_gpa": 17.148, "mean_coordination": 2.7, "mean_bond_length_angstrom": 2.673, "formation_energy_ev_per_atom": 0.055, "bulk_modulus_gpa": 13.718, "shear_modulus_gpa": 6.638, "failures": [], "structure_from_the_learned_potential": {"cubic_cell_side_angstrom": 14.985, "positions_angstrom": {"Ge": [[0.359, 10.268, 11.173], [0.991, 6.501, 12.032], [7.224, 3.625, 2.363], [12.763, 5.971, 6.756], [14.272, 13.968, 11.892], [4.651, 1.23, 2.584], [1.529, 10.126, 8.922], [10.172, 14.377, 4.603], [12.464, 11.764, 2.764], [11.95, 5.977, 12.583], [8.937, 12.357, 1.579], [13.35, 12.186, 8.638], [9.349, 4.867, 7.289], [13.219, 5.309, 14.631], [9.615, 8.378, 7.054], [4.873, 5.114, 1.372], [3.229, 3.293, 7.806], [3.361, 8.983, 1.417], [6.699, 11.032, 11.365], [6.159, 8.337, 13.999], [7.66, 7.23, 0.896], [11.389, 8.688, 0.454], [1.381, 11.435, 3.296], [12.922, 7.73, 8.637], [12.632, 1.533, 13.817], [5.093, 1.893, 11.347], [7.776, 1.937, 5.855], [1.654, 2.006, 12.473], [2.342, 6.41, 8.547], [4.678, 12.213, 14.848], [2.761, 14.048, 10.282]], "Te": [[9.385, 2.888, 4.018], [13.292, 7.196, 1.43], [5.387, 2.513, 4.821], [6.685, 1.346, 0.995], [7.219, 8.076, 6.181], [4.556, 12.589, 6.422], [4.209, 13.673, 2.804], [7.079, 13.683, 3.293], [9.994, 10.699, 8.118], [8.679, 14.687, 6.749], [7.592, 3.2, 8.157], [3.78, 7.1, 14.586], [12.569, 14.435, 5.744], [10.217, 11.678, 4.155], [7.172, 9.122, 9.737], [2.763, 4.685, 2.964], [8.858, 4.903, 0.523], [12.165, 3.204, 0.77], [5.609, 10.31, 1.575], [14.162, 10.156, 3.891], [13.973, 2.933, 4.213], [10.764, 14.751, 13.784], [0.643, 4.682, 13.992], [2.439, 2.241, 1.704], [6.784, 11.614, 5.226], [9.849, 6.726, 9.061], [9.324, 8.84, 2.044], [7.573, 1.803, 12.144], [3.245, 7.769, 10.583], [8.179, 5.677, 5.005], [2.476, 1.673, 5.904], [6.49, 4.559, 13.503], [13.689, 5.908, 10.583], [12.857, 10.922, 10.864], [14.772, 1.703, 6.562], [8.661, 11.214, 13.007], [1.476, 12.389, 12.258], [0.008, 0.427, 14.149], [0.11, 8.702, 13.238], [13.302, 14.25, 2.495], [10.323, 4.052, 11.912], [12.481, 10.562, 6.807], [4.617, 1.275, 8.859], [4.592, 10.386, 12.739], [6.998, 6.9, 11.788], [6.25, 13.132, 9.845], [0.593, 0.763, 10.172], [7.26, 13.238, 14.256], [1.187, 4.15, 9.206], [12.094, 11.205, 0.238], [11.944, 14.353, 8.491], [11.615, 3.648, 7.178], [0.555, 8.118, 7.447], [1.157, 13.999, 3.529], [4.162, 9.814, 8.803], [4.332, 5.541, 7.114], [2.275, 7.908, 3.511], [11.356, 7.609, 5.216], [3.093, 10.338, 4.96], [4.102, 4.196, 11.838], [10.504, 8.061, 13.052], [8.401, 14.652, 10.485], [1.694, 10.895, 0.757], [14.67, 5.472, 4.96], [5.983, 7.013, 2.878], [10.33, 14.822, 1.646], [3.749, 0.112, 12.73], [0.862, 12.456, 7.899], [12.488, 2.448, 11.367]]}}, "structure_relaxed_by_dft": {"cubic_cell_side_angstrom": 15.104, "positions_angstrom": {"Ge": [[0.346, 10.328, 11.355], [0.886, 6.602, 12.133], [7.826, 3.876, 1.993], [12.732, 6.125, 6.776], [14.439, 14.01, 12.066], [4.783, 1.4, 2.555], [1.438, 10.274, 9.081], [10.418, 14.483, 4.583], [12.646, 11.685, 2.975], [11.996, 5.977, 12.656], [9.32, 12.351, 1.601], [13.322, 12.321, 8.842], [9.309, 4.982, 7.313], [13.273, 5.301, 14.703], [9.633, 8.576, 7.085], [4.184, 4.8, 0.703], [3.327, 3.4, 7.916], [3.513, 9.025, 1.569], [6.931, 11.113, 11.404], [6.087, 8.058, 13.829], [7.659, 7.232, 0.653], [11.361, 8.698, 0.513], [1.397, 11.3, 3.507], [12.944, 7.855, 8.743], [12.764, 1.484, 13.903], [5.108, 1.877, 11.405], [7.807, 2.087, 5.651], [1.691, 1.939, 12.748], [2.363, 6.558, 8.67], [5.061, 12.059, 0.085], [2.683, 14.098, 10.521]], "Te": [[9.533, 3.309, 3.974], [13.308, 7.189, 1.404], [5.399, 2.81, 4.7], [6.734, 1.784, 0.86], [7.244, 8.389, 6.121], [4.093, 12.793, 6.375], [4.592, 13.894, 2.661], [7.214, 13.778, 3.504], [10.059, 10.86, 8.222], [8.914, 15.104, 6.674], [7.504, 3.285, 8.017], [3.616, 7.271, 14.619], [12.639, 14.65, 6.01], [10.297, 11.729, 4.225], [7.181, 9.297, 9.645], [2.392, 4.714, 2.703], [9.237, 5.153, 0.157], [12.238, 3.169, 0.719], [5.863, 10.112, 1.853], [14.312, 9.898, 3.904], [14.171, 3.037, 4.37], [10.954, 14.759, 13.862], [0.593, 4.721, 14.054], [2.43, 2.047, 1.686], [6.623, 12.061, 5.711], [9.864, 6.834, 9.054], [9.21, 8.83, 2.039], [7.627, 1.794, 12.095], [3.153, 7.897, 10.79], [8.242, 5.967, 5.082], [2.607, 1.84, 5.908], [6.506, 4.651, 13.431], [13.743, 6.0, 10.658], [12.943, 10.931, 11.027], [15.061, 1.677, 6.623], [8.929, 11.501, 12.986], [1.539, 12.414, 12.494], [0.004, 0.346, 14.349], [0.027, 8.762, 13.416], [13.685, 14.125, 2.756], [10.476, 3.983, 11.859], [12.555, 10.775, 6.917], [4.527, 1.261, 8.928], [4.939, 10.346, 12.965], [7.052, 6.89, 11.675], [6.131, 13.203, 10.03], [0.593, 0.79, 10.433], [7.396, 13.328, 14.382], [1.237, 4.246, 9.226], [12.069, 11.256, 0.42], [11.976, 14.55, 8.735], [11.519, 3.745, 6.838], [0.48, 8.246, 7.609], [1.003, 13.748, 4.172], [4.055, 9.984, 9.017], [4.525, 5.693, 7.422], [2.63, 7.708, 3.583], [11.377, 7.871, 5.247], [3.143, 10.33, 5.178], [4.143, 4.234, 11.901], [10.506, 8.062, 13.207], [8.278, 14.823, 10.325], [1.929, 11.03, 0.951], [14.732, 5.62, 5.084], [6.092, 5.939, 2.422], [10.597, 14.854, 1.629], [3.81, 0.098, 12.887], [0.75, 12.644, 8.207], [12.736, 2.455, 11.47]]}}, "run_times": ["melt and quench on a learned NEP in LAMMPS, and an anneal on PET-MAD-S 1.6, 6 runs (100 atoms): 614 to 997 s each on 4 vCPUs (AMD EPYC, Intel Xeon).", "r²SCAN+rVV10 relaxation in VASP, 6 runs (100 atoms): 910 to 2,572 s each on 16 vCPUs (AMD EPYC, Intel Xeon).", "r²SCAN response to a field in VASP, with no result, 3 runs: 78 to 7,714 s each on 16 vCPUs (AMD EPYC, Intel Xeon).", "r²SCAN+rVV10 elastic constants in VASP, 6 runs (100 atoms): 1,001 to 1,315 s each on 16 vCPUs (AMD EPYC, Intel Xeon).", "HSE06 levels in VASP, 4 runs (100 atoms): 158 to 255 s each on 16 vCPUs (AMD EPYC).", "r²SCAN optical spectrum in VASP, 4 runs (100 atoms): 386 to 1,081 s each on 16 vCPUs (AMD EPYC).", "r²SCAN response to a field in VASP (100 atoms): 3,488 s on 16 vCPUs (Intel Xeon).", "r²SCAN+rVV10 force constants in VASP (100 atoms): 832 s on 16 vCPUs (AMD EPYC)."]}